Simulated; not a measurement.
{"formula": "Sc5MgSn3", "space_group": "P6_3/mcm", "property": "magnetic ordering temperature, exchange couplings and magnons", "method": {"name": "r²SCAN linear response, with a classical Monte Carlo", "program": "The DFT code and UppASD 6.0.2"}, "notes": ["The spins are turned slightly, with all the electrons free to relax, and the energy is mapped on E = −Σ J e·e over pairs of unit vectors, so a positive J favours parallel spins.", "The Curie–Weiss temperature is much rougher than an ordering temperature, and can have the wrong sign where couplings compete.", "A coupling's neighbours are the number of such pairs that an atom of its first site has, on average.", "An element's sites are numbered as they come in the structure.", "The values leave out spin–orbit coupling.", "The remaining notes are on the crystal's structure and ground state.", "r²SCAN can give a metal moments that are too large, or that the real one lacks, and can choose the wrong order."], "structure": {"cell": {"a": 8.708, "c": 6.176}, "sites": [["Sc", "4d", "1/3", "2/3", 0], ["Sc", "6g", 0.2961, 0, 0.25], ["Mg", "2b", 0, 0, 0], ["Sn", "6g", 0.6328, 0, 0.25]], "relaxed_in": "r²SCAN", "starting_structure": "a calculated one from the Alexandria database"}, "values": {"curie_temperature_K": 329, "mean_field_temperature_K": 561, "curie_weiss_temperature_K": 561, "model_keeps_the_order": true, "magnon_bandwidth_meV": 447, "spin_wave_stiffness_meV_Å2": 529, "exchange_stiffness_pJ_per_m": 2.9, "mean_spins_with_what_they_induce_μB": {"Sc1": 1.37}, "chief_couplings": [{"pair": "Sc1–Sc1", "distance_Å": 3.09, "neighbours": 2, "J_meV": 49.8}, {"pair": "Sc1–Sc1", "distance_Å": 5.03, "neighbours": 3, "J_meV": 15.3}, {"pair": "Sc1–Sc1", "distance_Å": 5.9, "neighbours": 6, "J_meV": -0.7}, {"pair": "Sc1–Sc1", "distance_Å": 6.18, "neighbours": 2, "J_meV": 2.7}, {"pair": "Sc1–Sc1", "distance_Å": 7.96, "neighbours": 6, "J_meV": -2.7}, {"pair": "Sc1–Sc1", "distance_Å": 9.24, "neighbours": 12, "J_meV": 1.4}, {"pair": "Sc1–Sc1", "distance_Å": 9.26, "neighbours": 2, "J_meV": 3.4}]}, "ground_state": {"method": "r²SCAN", "program": "dft", "energy_above_hull_meV_per_atom": 60, "magnetic_order": "ferromagnetic"}, "notes_on_the_results": {"notes": ["In this calculation it is a metal. The moment on Sc2 (0.36 μB) counts as induced, and not as a spin. Induced moments are by Hirshfeld's partitioning.", "All of one atom's couplings add up to: Sc1 +145 meV. The model fades them out between 12 and 24 Å, and each sum is of the faded ones, though the chief couplings are given whole.", "In the model this order is stable against every small turn, so no spiral, canting or other order lies lower.", "The magnons are from linear spin-wave theory without anisotropy. Their stiffness is the geometric mean of three principal values that run from 360 to 640 meV Å². The higher magnons would be broadened by the electrons' spin flips.", "The response is on a k-mesh of 288 points, with a smearing of 0.1 eV.", "A metal's distant couplings converge slowly. In our test on 142 metals of up to 16 atoms, by the force theorem, a k-mesh 1.5 times as fine, with the couplings faded out by 36 Å, changed the mean-field temperature by a median 1%. It changed those stiffnesses and magnon speeds that we would give as values by a median 3%, and one in ten by over 14%, and it reversed the order's stability against small turns in 9 of the metals."]}, "run_times": {"this_property": ["r²SCAN single point (18 atoms, 45 k-points, spin-polarised, light settings): 36 s on 4 vCPUs (Intel Xeon).", "r²SCAN single point with exchange couplings (18 atoms, 288 k-points, spin-polarised): 12 min on 16 vCPUs (Intel Xeon).", "UppASD, classical Heisenberg Monte Carlo temperature scan with the model's ground state and spin waves (4 spins and 1,222 couplings per cell, supercells of some thousands of spins): 4.9 min on 2 vCPUs (AMD EPYC).", "Together these used 3.4 vCPU-hours."]}}